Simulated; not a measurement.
{"formula": "Ba2AuZnSn2", "space_group": "P-6m2", "property": "optical response and colour of a metal", "method": {"name": "r²SCAN", "program": "dft", "known_error": "In our tests on 21 metals, its reflectance near 633 nm missed the measured one by 4 percentage points in the median, but by 19 to 28 in copper, TiN and AuAl₂, and in an earlier test by 38 in VN."}, "notes": ["The spectrum is that of independent particles, without local fields or spin–orbit coupling. The free electrons' damping isn't calculated, but taken as 0.1 eV. The transitions between bands are smeared by 0.1 eV, and their lifetimes, which would smooth peaks and dips, are left out.", "A reflectance is a flat surface's at normal incidence, and the colour is that of its mirror reflection in daylight. They and ε are means over polarisations. The film is free-standing and has that mean ε, and the sunlight is AM1.5G. The sphere is far smaller than the wavelength, and a value for a range is a mean over photon energy. The dip is the lowest clear local minimum from 390 to 750 nm, and its place is only rough.", "The lowest plasmon is taken as the first energy at which ε₁ rises through zero with an ε₂ under 2, or under 5 if that zero is sharp. The strongest peak of energy loss can lie far higher. Over 8 eV ε₁ often grazes zero, so the plasmon can be many eV wide, and another zero could have counted. Its energy hasn't been tested against measurement."], "values": {"unscreened_plasma_energy_of_free_electrons_eV": 3.02, "least_unscreened_plasma_energy_over_polarisations_eV": 0.43, "polarisation_of_plasmon_and_onset": "across c", "lowest_plasmon_eV": 10.06, "interband_onset_eV": null, "reflectance_percent": {"450 nm": 27, "550 nm": 49, "633 nm": 51, "650 nm": 51}, "permittivity_at_633_nm": {"ε1": -2.8, "ε2": 16}, "dip_in_reflectance": {"wavelength_nm": 450, "reflectance_percent": 27}, "interband_ε2": {"0.5 eV": 14, "0.75 eV": 18, "1 eV": 15, "1.25 eV": 25, "1.5 eV": 14, "2 eV": 15, "3 eV": 9.2, "5 eV": 7.1}, "plasmonic_quality_−ε1/ε2_at_633_nm": 0.18, "colour_CIELAB": {"L*": 74, "a*": -3, "b*": 23, "C*": 23}, "sunlight_absorbed_by_an_opaque_piece_percent": 53, "daylight_through_a_10_nm_film_percent": 42, "width_of_hyperbolic_range_eV": 0.14, "absorption_of_a_small_sphere_in_water_um2_per_um3": {"400 to 700 nm": 20, "700 to 1350 nm": 5.9}, "mean_interband_ε2_from_800_to_2500_nm": 18}, "structure": {"cell": {"a": 4.697, "c": 10.073}, "sites": [["Ba", "2g", 0, 0, 0.2449], ["Au", "1c", "1/3", "2/3", 0], ["Zn", "1f", "2/3", "1/3", 0.5], ["Sn", "1d", "1/3", "2/3", 0.5], ["Sn", "1e", "2/3", "1/3", 0]], "relaxed_in": "r²SCAN", "starting_structure": "a calculated one from the Open Quantum Materials Database"}, "ground_state": {"method": "r²SCAN", "program": "dft", "energy_above_hull_meV_per_atom": 11, "magnetic_order": "none"}, "notes_on_the_results": {"notes": ["The free electrons' plasma energy is 3.02 eV (3.7 across c and 0.4 along c). The plasmon is given for light polarised across c, where the crystal conducts best. That polarisation's ε₁ first rises through zero at 0.82 eV, but with an ε₂ of 24 that is too damped to count as a plasmon. The lowest zero that is sharp, or has little loss, is the plasmon at 10.06 eV.", "Up to 8 eV, the mean ε₂ of the transitions between bands has local peaks of 25 at 1.2 eV, 18 at 1.8 eV and 10 at 3.1 eV. For light polarised across c, the ε₂ of the transitions between bands is already over 1 at 0.3 eV, the lowest energy that is looked at, so no onset is given. A clear window, in which it stays under 1 just above the plasmon, is looked for only where the plasmon lies under 5 eV.", "At 633 nm, by axis, ε is −5.6 + 19i across c and 2.8 + 9.0i along c. Depending on the polarisation, it reflects 59% across c and 36% along c, a contrast of 24 points by the unrounded values.", "Between 0.5 and 5 eV, a small sphere of it in water absorbs with its most prominent peak at 2.49 eV, where its cross-section for each volume is 34 μm² per μm³ and ε is −2.4 + 6.0i for the polarisation that absorbs most. By 5 eV that cross-section has risen further, to 72. The sphere's plasmon needs ε₁ near −3.5 and a small ε₂.", "From 0.3 eV, the lowest energy that is looked at, to 0.44 eV the crystal is hyperbolic: ε₁ is negative for one polarisation and positive for another, and in both larger in size than ε₂. The loss matters least at 0.30 eV, where ε is −99 + 57i across c and 16 + 1.6i along c. Its upper end is set by the negative ε₁, and just beyond it ε is −30 + 32i across c."]}, "run_times": {"this_property": ["r²SCAN single point with independent-particle optics (6 atoms, 405 k-points, 102 bands, k·p interpolation between the k-points): 88 s on 4 vCPUs (AMD EPYC)."]}}